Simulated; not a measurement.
{"formula": "Mn6GeSi", "space_group": "P4/mmm", "property": "plasma frequency and Fermi velocity", "method": {"name": "r²SCAN", "program": "The DFT code and BoltzTraP2 26.3.1", "known_error": "In our tests on 28 metals, its plasma frequencies missed the measured ones by 13% in the median and were mostly too high, most of all in the magnets Fe and FeSn, at 1.7 and 2.6 times the measured."}, "notes": ["BoltzTraP2 interpolated the bands from 1240 irreducible k-points. The sums over the Fermi surface are at 300 K, without spin–orbit coupling. The plasma frequency is Drude's, unscreened. All electrons are taken to have one mean free path λ, which isn't calculated. Correlations that make electrons heavier are left out.", "These are the figures of the magnetic order that is given, and can change much with that order.", "The remaining notes are on the crystal's structure and ground state.", "r²SCAN can give a metal moments that are too large, or that the real one lacks, and can choose the wrong order.", "r²SCAN's large moments on Mn made several metals' volumes over 5% too large in our tests."], "caution": "The crystal's structure or ground state is in some doubt; see the notes after the results.", "values": {"plasma_frequency_eV": 3.61, "rms_fermi_velocity_1e5_m_per_s": 3.78, "resistivity_times_mean_free_path_1e-16_ohm_m2": 15.0, "lowest_plasma_frequency_eV": 3.26, "highest_plasma_frequency_eV": 3.77, "resistivity_times_mean_free_path_along_best_axis_1e-16_ohm_m2": 13.5, "resistivity_times_mean_free_path_along_worst_axis_1e-16_ohm_m2": 19.5, "spin_polarisation_of_current_percent": -50}, "structure": {"cell": {"a": 3.724, "c": 7.17}, "sites": [["Mn", "1a", 0, 0, 0], ["Mn", "1d", 0.5, 0.5, 0.5], ["Mn", "4i", 0, 0.5, 0.2438], ["Ge", "1b", 0, 0, 0.5], ["Si", "1c", 0.5, 0.5, 0]], "relaxed_in": "r²SCAN", "starting_structure": "a calculated one from the Open Quantum Materials Database"}, "ground_state": {"method": "r²SCAN", "program": "dft", "energy_above_hull_meV_per_atom": 0, "magnetic_order": "ferrimagnetic"}, "notes_on_the_results": {"notes": ["The plasma frequency is 3.77 eV in the ab plane and 3.26 along c, with a root mean square of 3.61.", "The resistivity times λ is 13.5 × 10⁻¹⁶ Ω m² in the ab plane and 19.5 along c, with a harmonic mean of 15.0.", "The mean plasma frequency is 1.81 eV for the majority spin and 3.12 eV for the minority spin, which add in squares. In these sums the two spins have 0.06 and 0.37 states per eV and atom, with root-mean-square velocities of 5.02 and 3.53 × 10⁵ m/s. With one relaxation time, the current's spin polarisation is 50%, in favour of the minority spin.", "The remaining notes are on the crystal's structure and ground state.", "The crystal's relaxation moved far from the starting structure."]}, "run_times": {"this_property": ["r²SCAN single point with band energies, 8 runs (8 atoms, 968 k-points, spin-polarised): from 12 s (bands at 90 k-points) to 23 s (bands at 620 k-points) on 16 vCPUs (AMD EPYC), summing to 2.3 min.", "BoltzTraP2, band interpolation and Boltzmann transport, 4 runs (8 atoms): from 7 s (11 bands, 90 irreducible k-points) to 19 s (11 bands, 1,240 irreducible k-points) on 4 vCPUs (AMD EPYC), summing to 42 s.", "Together these used 40 vCPU-minutes."]}}